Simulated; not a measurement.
{"formula": "CrFeCoSi", "space_group": "F-43m", "property": "Bader charges", "method": {"name": "r²SCAN, with Bader's analysis of the density", "program": "our DFT code", "known_error": "In our tests on over 100 crystals, our DFT code's and VASP's mean charges of an element differed by 0.01 e in the median, and by about 0.3 e at most, in perchlorates, where our DFT code's match a calculation with all the electrons."}, "notes": ["A Bader charge is not an oxidation state: in a salt it's usually smaller, and in an alloy it also counts how the atoms share the space.", "Our own script averages the atoms' charges, and gives any maximum of the density on a bond between two like atoms of a non-metal or metalloid to those atoms.", "Electrons between the atoms, as in an electride, count as an atom's unless the density has a maximum there.", "The remaining notes are on the crystal's structure and ground state.", "r²SCAN puts the magnetic metals Cr, Fe and Co too low in energy beside many of their compounds, so one that has been made can seem unstable, most of all where that element is among its competing phases.", "r²SCAN can give a metal moments that are too large, or that the real one lacks, and can choose the wrong order."], "structure": {"cell": {"a": 5.568}, "sites": [["Cr", "4a", 0, 0, 0], ["Fe", "4c", 0.25, 0.25, 0.25], ["Co", "4d", 0.75, 0.75, 0.75], ["Si", "4b", 0.5, 0.5, 0.5]], "relaxed_in": "r²SCAN", "starting_structure": "a calculated one from the Open Quantum Materials Database"}, "values": {"mean_charges_e": {"Cr": 0.77, "Fe": -0.4, "Co": -0.37, "Si": 0.0}, "mean_basin_volumes_Å3": {"Cr": 9.2, "Fe": 11.3, "Co": 11.0, "Si": 11.7}}, "ground_state": {"method": "r²SCAN", "program": "our DFT code", "energy_above_hull_meV_per_atom": 138, "magnetic_order": "ferromagnetic"}, "run_times": {"this_property": ["Our DFT code, r²SCAN single point with Bader charges (4 atoms, 5,488 k-points, spin-polarised): 67 s on 4 vCPUs (Intel Xeon)."]}}